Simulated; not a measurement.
{"material": "amorphous SiO₂/largely crystalline HfO₂ with an oxide layer of 50% Ba and 50% W", "family": "dipole layers between amorphous silica and largely crystalline hafnia", "design": {"dopant": "Ba", "codopant": "W", "share": 50}, "added_cations_1e14_per_cm2": {"Ba": 3.63, "W": 3.63}, "method": "Learned potentials made this structure. NEP89 quenched the two films, and PET-MAD relaxed them, and then, with every mass set to 25 u, melted the middle of the stack at 5000 K, held it at 3200 K for 4.5 ps, cooled it to 1400 K in 9 ps and then to 100 K, and relaxed it. r²SCAN at 500 eV (PAW, Γ point, dipole correction) then relaxed it for up to 12 steps, towards 0.12 eV/Å. Atoms tagged 0 stayed where the potentials put them, and those tagged 2 moved as one body. The undoped stacks' and crystalline oxides' values were calculated beforehand in the DFT code, with the same PAW files. A threshold shift is the vacuum step of a blank, which is the same stack with a layer of HfO₂, less this stack's.", "check_against_measurements": "This method missed its check: for six elements, differences between mean shifts were 0.32 V off, where 0.25 was allowed and predicting no change gives 0.44. That supports a large change's direction, and not its size. The other quantities are unchecked. No measured shift was compared for Ba. No measured shift was compared for W.", "limits": "There is no silicon channel, gate metal or fixed charge, and the layer was put at the interface by hand. The potentials have no explicit long-range electrostatics. PET-MAD's energies favour large dipoles more than r²SCAN's do, so it probably exaggerates differences between layers. The slab's free faces can set its gap. The melt's height is fixed by an assumed volume for each oxide, which the added thickness mostly repeats.", "note": "This is one small glass. Its step scatters from glass to glass by 0.6 to 1.2 V, depending on the layer, so only the mean of many is a prediction. A state's shares are as the DFT code divides it among the atoms, and another division would give other shares.", "zero_of_the_shifts": "The blank only adds HfO₂ to HfO₂, which should shift nothing, yet its vacuum step lies 0.26 ± 0.05 V from that of the stack with no layer, for an unknown cause. So the zero of these shifts is unsure by about that much, and those from the blank were mostly more negative than the measured ones.", "threshold_shift_of_all_cells_V": {"mean": -0.804, "standard_error": 0.086, "cells": 128, "mean_from_the_stack_with_no_layer": -0.54}, "r2SCAN": {"vacuum_step_hafnia_less_silica_eV": -0.568, "slab_gap_eV": 3.063, "highest_filled_state_shares": {"O": 0.93, "Si": 0.0, "Hf": 0.05, "Ba": 0.0, "W": 0.02}, "lowest_empty_state_shares": {"O": 0.36, "Si": 0.0, "Hf": 0.06, "Ba": 0.0, "W": 0.58}, "threshold_shift_V": -0.976, "largest_force_left_eV_per_angstrom": 0.256, "dopants": {"Ba": {"effective_coordination_number": 7.01, "oxygen_bond_angstrom": 2.824, "share_of_its_oxygens_on_Si": 0.52, "share_of_its_oxygens_on_Hf": 0.52}, "W": {"effective_coordination_number": 4.52, "oxygen_bond_angstrom": 1.837, "share_of_its_oxygens_on_Si": 0.1, "share_of_its_oxygens_on_Hf": 0.65}}, "Si_O_Si_bridges": 44, "oxygens_on_one_Si": 8, "O_O_bonds": 0}, "structure_from_the_learned_potentials": {"cell_angstrom": [10.5, 10.5, 30.0], "elements": "O Si Si Si O O O Si O O O O O O O Si O O Si Si O O Si O O Si O O Si O Si O Si O Si O O O Si O O O O O Si Si O O O Si O O O O Si O O Si O O O O O Si O Si O Si Si Si O O O O O Hf O Hf O O Hf Hf Hf Hf Hf O O O Hf O O O O Hf O Hf O O O O O O O O O O O O O Hf O Hf Hf O Hf Hf O O O O Hf Hf O O O Hf O O Hf O Hf Hf Hf O O O Hf O O O O Hf O O Ba O O O Ba O W Ba O O O O Ba W W O O O W O O O O O", "tags": "111010100110101011000100100011101000011111101111011010101000010100111010111121111111212121222221221212221222122122211111211122211122221122122121111111111111111111111111", "positions_angstrom": [[9.616, 6.332, 15.197], [6.353, 9.796, 10.199], [1.987, 6.829, 11.765], [6.634, 8.382, 7.343], [5.928, 2.102, 12.585], [3.826, 2.789, 8.658], [7.779, 10.166, 10.8], [9.465, 2.589, 8.111], [0.504, 2.255, 7.647], [4.389, 5.749, 15.188], [1.498, 7.299, 10.257], [0.215, 10.23, 7.605], [5.487, 8.801, 11.141], [9.564, 5.928, 5.924], [0.867, 5.066, 17.482], [0.152, 10.073, 5.969], [0.267, 2.989, 11.527], [7.006, 3.984, 11.165], [8.408, 1.641, 5.674], [4.251, 2.934, 7.118], [5.741, 6.997, 7.345], [5.448, 0.654, 10.354], [5.97, 5.375, 7.266], [7.142, 5.053, 6.202], [6.121, 6.396, 10.903], [5.689, 0.572, 5.936], [8.088, 7.968, 6.8], [10.138, 7.206, 8.234], [10.425, 1.581, 10.73], [1.71, 5.221, 11.96], [6.011, 4.897, 10.268], [8.391, 1.663, 7.309], [3.4, 3.416, 10.043], [6.766, 9.087, 8.785], [2.854, 0.858, 5.982], [1.548, 0.157, 5.31], [4.211, 0.313, 5.266], [1.187, 1.004, 9.836], [10.446, 7.097, 9.811], [6.053, 4.749, 13.408], [4.429, 4.603, 10.417], [8.499, 8.874, 12.978], [1.894, 3.963, 9.767], [4.683, 4.481, 6.819], [8.374, 6.697, 16.198], [5.155, 7.386, 11.782], [1.553, 0.95, 14.108], [9.314, 2.138, 9.661], [3.076, 2.492, 6.057], [6.851, 3.452, 12.748], [10.175, 5.503, 10.371], [6.43, 4.784, 8.702], [9.535, 8.154, 10.673], [9.149, 4.119, 7.714], [5.706, 6.005, 14.361], [2.651, 0.53, 7.592], [3.573, 7.11, 11.826], [9.586, 7.378, 6.701], [9.504, 0.503, 5.276], [8.792, 3.213, 5.275], [6.974, 1.133, 5.086], [3.576, 2.305, 11.2], [6.045, 9.573, 6.43], [4.789, 1.348, 11.687], [5.433, 1.809, 6.973], [8.686, 4.574, 6.221], [10.02, 0.302, 11.637], [9.004, 9.492, 11.612], [0.824, 4.391, 10.901], [1.196, 0.878, 8.226], [8.197, 3.34, 13.56], [10.424, 8.464, 5.803], [8.507, 8.115, 21.131], [4.836, 10.319, 20.899], [1.436, 2.944, 21.35], [6.494, 9.022, 20.791], [10.182, 1.267, 23.099], [3.349, 3.674, 20.836], [4.893, 4.918, 20.705], [2.47, 4.908, 19.47], [1.231, 6.388, 18.83], [10.191, 3.638, 20.634], [10.453, 9.162, 20.73], [8.466, 6.793, 19.343], [6.682, 5.046, 24.488], [8.434, 2.562, 18.169], [4.934, 8.998, 24.852], [2.947, 7.774, 19.042], [4.934, 7.63, 23.382], [10.304, 7.997, 18.889], [3.178, 3.796, 22.902], [6.682, 6.514, 23.093], [10.186, 3.796, 22.905], [10.182, 5.045, 24.491], [3.18, 1.267, 23.097], [5.019, 1.228, 19.406], [4.93, 3.749, 24.852], [1.435, 8.995, 24.854], [3.71, 10.1, 18.753], [10.181, 6.515, 23.098], [1.586, 10.108, 17.17], [1.434, 3.748, 24.864], [1.432, 0.938, 24.914], [8.432, 0.941, 24.913], [10.207, 5.578, 19.996], [8.429, 6.193, 24.911], [6.689, 3.794, 22.905], [4.933, 0.939, 24.906], [4.934, 2.387, 21.294], [4.933, 2.38, 23.381], [6.69, 9.043, 22.899], [10.114, 9.402, 17.176], [1.432, 7.63, 23.379], [1.431, 6.192, 24.912], [8.433, 7.632, 23.38], [1.04, 7.422, 14.893], [4.422, 8.507, 16.606], [8.455, 2.788, 21.217], [6.112, 2.867, 19.087], [3.314, 2.355, 19.221], [10.182, 10.292, 24.485], [3.186, 9.103, 20.753], [0.325, 2.809, 18.966], [6.798, 7.924, 19.158], [3.184, 6.516, 23.097], [6.685, 10.295, 24.484], [10.184, 9.044, 22.898], [4.881, 7.852, 21.266], [6.58, 3.762, 20.772], [8.287, 5.765, 17.511], [1.432, 2.383, 23.388], [8.434, 2.384, 23.386], [3.182, 10.291, 24.484], [8.438, 3.75, 24.863], [3.984, 0.531, 15.572], [8.775, 0.368, 16.706], [3.181, 5.044, 24.489], [6.686, 1.266, 23.094], [6.986, 6.446, 15.303], [4.934, 6.192, 24.914], [8.436, 8.998, 24.855], [1.942, 3.384, 18.022], [3.182, 9.043, 22.897], [3.71, 4.147, 17.025], [9.59, 3.452, 15.868], [1.536, 10.277, 20.667], [5.681, 7.31, 13.331], [3.67, 3.25, 14.088], [6.721, 9.766, 15.269], [1.006, 7.48, 12.856], [3.002, 0.045, 14.209], [8.67, 6.322, 12.696], [4.111, 0.237, 12.692], [8.391, 8.206, 16.774], [2.619, 8.808, 14.539], [1.772, 5.458, 14.736], [5.146, 5.944, 18.327], [2.983, 4.231, 15.317], [7.982, 0.911, 18.371], [9.456, 10.364, 19.1], [1.709, 7.533, 16.945], [1.695, 3.016, 16.014], [2.986, 8.946, 17.508], [7.106, 0.387, 20.009], [6.305, 0.608, 17.638], [7.537, 5.351, 20.172], [1.391, 7.773, 21.194], [10.442, 8.955, 15.316]]}, "structure_after_r2SCAN": {"cell_angstrom": [10.5, 10.5, 30.0], "elements": "O Si Si Si O O O Si O O O O O O O Si O O Si Si O O Si O O Si O O Si O Si O Si O Si O O O Si O O O O O Si Si O O O Si O O O O Si O O Si O O O O O Si O Si O Si Si Si O O O O O Hf O Hf O O Hf Hf Hf Hf Hf O O O Hf O O O O Hf O Hf O O O O O O O O O O O O O Hf O Hf Hf O Hf Hf O O O O Hf Hf O O O Hf O O Hf O Hf Hf Hf O O O Hf O O O O Hf O O Ba O O O Ba O W Ba O O O O Ba W W O O O W O O O O O", "tags": "111010100110101011000100100011101000011111101111011010101000010100111010111121111111212121222221221212221222122122211111211122211122221122122121111111111111111111111111", "positions_angstrom": [[9.86, 6.385, 15.154], [6.389, 9.808, 10.199], [2.041, 6.851, 11.745], [6.634, 8.382, 7.343], [6.058, 2.209, 12.523], [3.826, 2.789, 8.658], [7.816, 10.104, 10.829], [9.465, 2.589, 8.111], [0.504, 2.255, 7.647], [4.677, 5.809, 15.269], [1.55, 7.285, 10.225], [0.215, 10.23, 7.605], [5.458, 8.844, 11.102], [9.564, 5.928, 5.924], [1.158, 5.013, 17.432], [0.152, 10.073, 5.969], [0.311, 2.999, 11.502], [7.141, 4.07, 11.126], [8.408, 1.641, 5.674], [4.251, 2.934, 7.118], [5.741, 6.997, 7.345], [5.558, 0.712, 10.331], [5.97, 5.375, 7.266], [7.142, 5.053, 6.202], [6.16, 6.449, 10.859], [5.689, 0.572, 5.936], [8.088, 7.968, 6.8], [10.138, 7.206, 8.234], [10.447, 1.588, 10.732], [1.688, 5.26, 11.977], [6.073, 4.934, 10.274], [8.391, 1.663, 7.309], [3.462, 3.418, 10.062], [6.766, 9.087, 8.785], [2.854, 0.858, 5.982], [1.548, 0.157, 5.31], [4.211, 0.313, 5.266], [1.199, 1.001, 9.831], [10.492, 7.092, 9.801], [6.249, 4.855, 13.365], [4.509, 4.581, 10.454], [8.621, 8.857, 13.007], [1.97, 3.996, 9.797], [4.683, 4.481, 6.819], [8.603, 6.738, 16.134], [5.201, 7.421, 11.761], [1.714, 1.029, 14.006], [9.332, 2.137, 9.659], [3.076, 2.492, 6.057], [7.003, 3.534, 12.706], [10.218, 5.498, 10.329], [6.43, 4.784, 8.702], [9.605, 8.155, 10.671], [9.149, 4.119, 7.714], [5.906, 6.098, 14.334], [2.651, 0.53, 7.592], [3.632, 7.08, 11.797], [9.586, 7.378, 6.701], [9.504, 0.503, 5.276], [8.792, 3.213, 5.275], [6.974, 1.133, 5.086], [3.645, 2.293, 11.2], [6.045, 9.573, 6.43], [4.92, 1.409, 11.673], [5.433, 1.809, 6.973], [8.686, 4.574, 6.221], [10.043, 0.316, 11.639], [9.071, 9.477, 11.628], [0.862, 4.405, 10.894], [1.196, 0.878, 8.226], [8.36, 3.415, 13.498], [10.424, 8.464, 5.803], [8.771, 7.941, 21.095], [5.075, 10.152, 20.923], [1.721, 2.789, 21.292], [6.763, 8.86, 20.759], [10.463, 1.12, 23.049], [3.623, 3.556, 20.772], [5.218, 4.721, 20.554], [2.736, 4.83, 19.448], [1.495, 6.311, 18.809], [10.499, 3.487, 20.547], [10.7, 9.061, 20.697], [8.742, 6.658, 19.31], [6.963, 4.899, 24.437], [8.853, 2.576, 18.157], [5.214, 8.851, 24.802], [3.208, 7.674, 18.974], [5.214, 7.483, 23.331], [10.536, 7.936, 18.849], [3.458, 3.648, 22.851], [6.962, 6.367, 23.043], [10.466, 3.648, 22.854], [10.462, 4.897, 24.44], [3.461, 1.119, 23.046], [5.26, 1.019, 19.432], [5.21, 3.602, 24.802], [1.715, 8.848, 24.803], [3.927, 9.984, 18.772], [10.462, 6.367, 23.047], [1.783, 10.078, 17.198], [1.715, 3.601, 24.814], [1.712, 0.79, 24.864], [8.712, 0.794, 24.863], [10.479, 5.447, 19.929], [8.709, 6.046, 24.861], [6.97, 3.646, 22.854], [5.214, 0.792, 24.856], [5.211, 2.255, 21.237], [5.213, 2.233, 23.33], [6.97, 8.896, 22.848], [10.24, 9.458, 17.21], [1.712, 7.482, 23.328], [1.712, 6.044, 24.861], [8.713, 7.484, 23.329], [1.23, 7.506, 14.867], [4.632, 8.594, 16.534], [8.774, 2.619, 21.159], [6.649, 2.485, 19.108], [3.679, 2.301, 19.128], [10.463, 10.144, 24.434], [3.433, 8.944, 20.716], [0.705, 2.693, 18.895], [7.08, 7.79, 19.112], [3.464, 6.368, 23.047], [6.965, 10.148, 24.433], [10.465, 8.897, 22.847], [5.143, 7.684, 21.201], [6.897, 3.6, 20.744], [8.518, 5.75, 17.404], [1.712, 2.235, 23.338], [8.715, 2.237, 23.336], [3.462, 10.144, 24.433], [8.718, 3.602, 24.812], [4.075, 0.677, 15.562], [8.907, 0.414, 16.754], [3.462, 4.896, 24.438], [6.966, 1.118, 23.043], [7.244, 6.571, 15.18], [5.214, 6.044, 24.864], [8.716, 8.851, 24.804], [2.276, 3.329, 17.936], [3.462, 8.896, 22.846], [3.998, 4.133, 16.969], [9.852, 3.48, 15.876], [1.792, 10.141, 20.64], [5.747, 7.38, 13.3], [3.92, 3.411, 13.983], [6.886, 9.778, 15.318], [1.113, 7.57, 12.833], [3.16, 0.131, 14.183], [8.826, 6.318, 12.704], [4.318, 0.293, 12.704], [8.608, 8.227, 16.743], [2.8, 8.884, 14.505], [2.072, 5.576, 14.681], [5.371, 5.944, 18.312], [3.239, 4.318, 15.268], [8.148, 1.001, 18.453], [9.635, 10.377, 19.121], [1.988, 7.485, 16.894], [1.975, 3.062, 15.911], [3.176, 8.909, 17.46], [7.317, 0.214, 20.049], [6.515, 0.488, 17.665], [7.824, 5.166, 20.063], [1.64, 7.637, 21.127], [10.668, 9.035, 15.357]]}, "run_times": ["melt and quench of 2 cells with the learned potential PET-MAD, 64 runs (168 atoms): 2,217 to 6,016 s each on 4 vCPUs (AMD EPYC, Intel Xeon).", "r²SCAN relaxation, 128 runs (168 atoms): 144 to 1,282 s each on 16 vCPUs (AMD EPYC, Intel Xeon).", "HSE06 single point, 4 runs (168 atoms): 447 to 1,241 s each on 16 vCPUs (AMD EPYC, Intel Xeon)."]}